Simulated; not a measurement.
{"material": "ZrO2 with Zn on 3.12% of the cation sites and compensating vacancies on 1.56% of the O sites, as a (111) film at -2% biaxial strain", "wanted": "its permittivity, stiffness and piezoelectric constants", "series": ["ZrO2 with 1 X on cation sites and 1 anion vacancy, in a cell of 32 formula units, as a (111) film at -2% strain: the element X changes", "ZrO2 with 1 Zn on cation sites and 1 anion vacancy, in a cell of 32 formula units, as a (111) film: the strain changes"], "method": "Plane-wave PAW DFT in our DFT code, at 0 K, in a neutral periodic cell of 32 formula units, Zr31ZnO63, with a smooth cutoff centred at 570 eV (510 in HSE06). Structures were searched with the learned potential PET-MAD, and relaxed on the forces of r²SCAN+rVV10. The cations are in one fixed quasi-random arrangement. Vacancies and guest anions are on the lowest sites that a search of each stress-free phase found. The search for the tetragonal phase leans against forms in which Hf and Zr lose their eighth bond, so such a form can lie lower. The film is a bulk cell with no surfaces, whose plane is held at this strain from the same composition's stress-free polar phase (positive is tensile). It can stretch and shear out of that plane. The other phases are clamped to that plane, each in the lowest of the orientations that fit it best. One that wasn't found may last in an orientation that fits less well. Values in r²SCAN, PBEsol and LDA are each relaxed again in that functional, on its own lattice. Gaps are between the last filled and the first empty level on four k-points that include Γ, after a search for lower electronic states, and HSE06's are on the r²SCAN+rVV10 structures. Optical permittivities and Born charges are by perturbation theory, on k-points that our DFT code refines. The ions' harmonic response, the stiffness and the Berry phases are by finite differences on the k-point (¼, ¼, ¼).", "definitions": "Permittivities are relative and at fixed strain, stiffnesses are at fixed field, and piezoelectric constants are the proper ones. All are those of one domain, with no part from moving walls, hopping defects or a change of phase. Axes 1, 2 and 3 are x, y and z, which lie along or near each cell's a, b and c. In the polar phase a is the long axis, and c points along the polarisation as counted from the fluorite structure. The tetragonal phase has a cell like the fluorite's, and its fourfold axis is that of its largest shift, which is usually a. d33f is along the normal of the film, with the plane across it clamped. A mean is a third of the trace. Stiffnesses are the slopes of the stress in the strained state, and C13 is that of σ3. The effective polar frequency is that at which one vibration with all the Born charges' strength would give the ions' part of the permittivity. The shifts are means along axis 3, for a field or a strain along it, and linearity is tested only there. Coordinations are Hoppe's effective ones.", "known_errors": ["Mean errors of r²SCAN+rVV10 against measurements at room temperature, with marks that were set beforehand: monoclinic and polar fluorites' static permittivity, 17% on 4 values (mark 25%); bulk yttria-stabilised zirconia's static permittivity, 21% on 4 values (mark 20%) and 44% on 1 change with doping, which misses; doped tetragonal and cubic films' static permittivity, 41% on 6 values (mark 25%), which misses; yttria-stabilised zirconia's optical permittivity, 9% on 1 value (mark 10%).", "For HfO2 and its alloys alone, the sizes were off by these amounts: static permittivity −31 to +145% (8 values).", "For ZrO2 and its alloys alone, the sizes were off by these amounts: static permittivity −11 to +27% (6 values); optical permittivity +9% (1 value).", "Laboratories differ by up to about half on these permittivities. Stiffnesses, piezoelectric constants, strained films and uncompensated vacancies weren't checked against measurements.", "Against denser k-meshes, in one or two doped cells, the semilocal permittivities, stiffnesses and e33 moved by 0.2% at most, and the shears' e by under 2%, but the one k-point splits tetragonal HfO2's two equal principal values by up to 6%.", "In 16 polar cells VASP, along our DFT code's patterns of shifts, differed on average by 2.9% in the ions' part of ε33, 3.7% in e33 and 0.6% in C33.", "In 3 doped hafnias, the standard deviation between two or three quasi-random arrangements was 0 to 2% in the monoclinic phase's mean static permittivity, 1 to 5% in the polar one's, 18 to 39% in the tetragonal one's and 7 to 43% in e33.", "In 5 doped zirconias, the standard deviation between two or three quasi-random arrangements was 0 to 1% in the monoclinic phase's mean static permittivity, 1 to 10% in the polar one's, 2 to 7% in the tetragonal one's and 3 to 32% in e33."], "phases": {"polar orthorhombic (Pca2₁)": {"mean_static_permittivity": {"r²SCAN+rVV10": 24.4, "r²SCAN": 24.9, "PBEsol": 25.6, "LDA": 24.3}, "static_permittivity_normal_to_the_film": {"r²SCAN+rVV10": 25.6, "r²SCAN": 26.4, "PBEsol": 26.9, "LDA": 25.2}, "static_permittivity_11_22_33": {"r²SCAN+rVV10": [20.3, 24.7, 28.1], "r²SCAN": [20.7, 25.6, 28.4], "PBEsol": [21.4, 26.5, 28.7], "LDA": [20.2, 24.9, 27.8]}, "mean_optical_permittivity": {"r²SCAN+rVV10": 5.02, "r²SCAN": 4.99, "PBEsol": 5.47, "LDA": 5.46}, "e33_C_per_m2": {"r²SCAN+rVV10": -2.2, "r²SCAN": -1.88, "PBEsol": -2.07, "LDA": -2.52}, "e31_C_per_m2": {"r²SCAN+rVV10": -1.37, "r²SCAN": -1.49, "PBEsol": -1.26, "LDA": -1.07}, "e32_C_per_m2": {"r²SCAN+rVV10": -2.18, "r²SCAN": -2.08, "PBEsol": -2.05, "LDA": -2.11}, "e15_C_per_m2": {"r²SCAN+rVV10": -0.19, "r²SCAN": -0.22, "PBEsol": -0.19, "LDA": -0.14}, "e24_C_per_m2": {"r²SCAN+rVV10": 0.69, "r²SCAN": 0.71, "PBEsol": 0.73, "LDA": 0.73}, "d33f_pm_per_V": {"r²SCAN+rVV10": -4.08, "r²SCAN": -4.33, "PBEsol": -3.99, "LDA": -3.73}, "C11_C22_C33_GPa": {"r²SCAN+rVV10": [397, 380, 364], "r²SCAN": [380, 382, 375], "PBEsol": [382, 368, 354], "LDA": [413, 383, 357]}, "C23_C13_C12_GPa": {"r²SCAN+rVV10": [127, 126, 163], "r²SCAN": [130, 121, 154], "PBEsol": [127, 126, 160], "LDA": [132, 141, 179]}, "C44_C55_C66_GPa": {"r²SCAN+rVV10": [83, 87, 122], "r²SCAN": [81, 82, 117], "PBEsol": [77, 82, 115], "LDA": [81, 89, 124]}, "gap_eV": {"r²SCAN+rVV10": 3.87, "r²SCAN": 3.94, "PBEsol": 3.49, "LDA": 3.44, "HSE06": 5.07}, "lattice_constants_A": {"r²SCAN+rVV10": [5.222, 5.028, 5.061], "r²SCAN": [5.238, 5.039, 5.077], "PBEsol": [5.21, 5.019, 5.05], "LDA": [5.167, 4.984, 5.009]}, "what_explains_them_in_r²SCAN+rVV10": {"angles_deg": [88.4, 88.5, 88.5], "volume_per_cation_site_A3": 33.19, "density_g_per_cm3": 6.099, "by_element": {"Zn": {"coordination": 4.9, "bond_A": 2.066, "bader_charge_e": 1.37, "mean_born_charge_e": 2.43, "shift_against_O_pm_per_MV_per_cm": 1.82, "shift_against_O_pm_per_percent_of_strain": -3.17}, "Zr": {"coordination": 6.7, "bond_A": 2.13, "bader_charge_e": 2.68, "mean_born_charge_e": 5.35, "shift_against_O_pm_per_MV_per_cm": 0.95, "shift_against_O_pm_per_percent_of_strain": -1.45}, "O": {"coordination": 3.4, "bond_A": 2.128, "bader_charge_e": -1.34, "mean_born_charge_e": -2.67}}, "mean_stress_in_the_plane_GPa": -7.4, "anions'_mean_polar_shift_A": 0.288, "vacancies'_and_guest_anions'_sites": [{"what": "anion vacancy", "bonded_sites": ["Zn", "Zr", "Zr"], "nearest_dopant_A": 2.1}], "effective_polar_frequency_per_cm": 311, "ions'_part_of_the_permittivity_33": {"linear": 23.2, "between fields of ±1 MV/cm": 23.2}, "with_the_ions_clamped": {"e33_C_per_m2": 0.62, "C33_GPa": 433}, "ions'_part_of_e33_C_per_m2": {"linear": -2.82, "between strains of ±0.5%": -2.83}}}, "tetragonal (P4₂/nmc)": {"orientation": "It has its fourfold axis at about 55° to the film's normal.", "mean_static_permittivity": {"r²SCAN+rVV10": 43.6, "r²SCAN": 45.7, "PBEsol": 46.0, "LDA": 38.1}, "static_permittivity_normal_to_the_film": {"r²SCAN+rVV10": 57.5, "r²SCAN": 59.1, "PBEsol": 59.9, "LDA": 47.5}, "static_permittivity's_principal_values": {"r²SCAN+rVV10": [18.9, 39.0, 72.8], "r²SCAN": [18.8, 42.6, 75.8], "PBEsol": [20.2, 42.0, 75.7], "LDA": [21.1, 35.7, 57.3]}, "mean_optical_permittivity": {"r²SCAN+rVV10": 5.04, "r²SCAN": 4.99, "PBEsol": 5.5, "LDA": 5.54}, "gap_eV": {"r²SCAN+rVV10": 4.39, "r²SCAN": 4.41, "PBEsol": 3.94, "LDA": 3.87, "HSE06": 5.59}, "lattice_constants_A": {"r²SCAN+rVV10": [5.196, 5.068, 5.07], "r²SCAN": [5.233, 5.085, 5.089], "PBEsol": [5.181, 5.059, 5.06], "LDA": [5.1, 5.015, 5.014]}, "share_of_Hf_and_Zr_with_eight_bonds_of_those_that_vacancies_allow": {"r²SCAN+rVV10": 1.0, "r²SCAN": 0.85, "PBEsol": 1.0, "LDA": 1.0}, "what_explains_them_in_r²SCAN+rVV10": {"angles_deg": [87.9, 88.7, 88.4], "volume_per_cation_site_A3": 33.34, "density_g_per_cm3": 6.072, "by_element": {"Zn": {"coordination": 3.8, "bond_A": 1.99, "bader_charge_e": 1.36, "mean_born_charge_e": 2.37, "shift_against_O_pm_per_MV_per_cm": 2.5}, "Zr": {"coordination": 6.6, "bond_A": 2.146, "bader_charge_e": 2.69, "mean_born_charge_e": 5.4, "shift_against_O_pm_per_MV_per_cm": 2.07}, "O": {"coordination": 3.3, "bond_A": 2.143, "bader_charge_e": -1.35, "mean_born_charge_e": -2.7}}, "mean_stress_in_the_plane_GPa": -2.7, "anions'_mean_tetragonal_shift_along_a_b_c_A": [0.26, 0.02, 0.02], "vacancies'_and_guest_anions'_sites": [{"what": "anion vacancy", "bonded_sites": ["Zn", "Zr", "Zr", "Zr"], "nearest_dopant_A": 2.0}], "effective_polar_frequency_per_cm": 220, "ions'_part_of_the_permittivity_33": {"linear": 50.6, "between fields of ±1 MV/cm": 51.3}}}, "monoclinic (P2₁/c)": {"not_found": "It relaxed to a structure nearer to the tetragonal phase. It ended 0.14 Å rms from the pure tetragonal phase, with 0 atoms over 0.7 Å from its sites, and 8% of the way to the antipolar phase."}}, "changes": {"from": "ZrO2 with Zn on 3.12% of the cation sites and compensating vacancies on 1.56% of the O sites, as a (111) film at 0% biaxial strain", "the polar phase's static permittivity normal to the film": {"r²SCAN+rVV10": 0.2, "r²SCAN": 0.3, "PBEsol": 0.2, "LDA": 0.2, "methods_agree_on_the_sign": "too close to tell"}, "the polar phase's e33, in C/m²": {"r²SCAN+rVV10": -0.65, "r²SCAN": -0.53, "PBEsol": -0.62, "LDA": -0.82, "methods_agree_on_the_sign": "yes"}, "the polar phase's d33 with its plane clamped, in pm/V": {"r²SCAN+rVV10": -1.88, "r²SCAN": -1.88, "PBEsol": -1.95, "LDA": -2.1, "methods_agree_on_the_sign": "yes"}, "the tetragonal phase's static permittivity normal to the film, with its fourfold axis at about 55° to the film's normal": {"r²SCAN+rVV10": 11.7, "r²SCAN": 7.8, "PBEsol": 11.3, "LDA": 8.9, "methods_agree_on_the_sign": "yes"}}, "r²SCAN+rVV10_structure_of_the_polar_phase": {"cell_A": [[10.443, 0.14, 0.135], [0.126, 10.055, 0.135], [0.126, 0.14, 10.12]], "fractional_positions": {"Zn": "0.9685 0.9756 0.9787", "Zr": "0.9837 0.9935 0.5030; 0.0136 0.7595 0.7545; 0.0148 0.7613 0.2504; 0.9871 0.4877 0.9994; 0.9843 0.4968 0.5032; 0.0148 0.2548 0.7487; 0.0130 0.2649 0.2686; 0.7644 0.9881 0.7477; 0.7723 0.9893 0.2435; 0.7341 0.7584 0.0027; 0.7342 0.7611 0.4995; 0.7661 0.4882 0.7520; 0.7653 0.4913 0.2481; 0.7378 0.2526 0.0022; 0.7324 0.2588 0.4998; 0.4831 0.9912 0.0011; 0.4831 0.9919 0.5005; 0.5154 0.7588 0.7516; 0.5167 0.7610 0.2539; 0.4910 0.4962 0.9982; 0.4855 0.4942 0.4983; 0.5186 0.2582 0.7500; 0.5179 0.2573 0.2514; 0.2598 0.9877 0.7555; 0.2615 0.9874 0.2521; 0.2300 0.7620 0.0037; 0.2325 0.7608 0.5025; 0.2640 0.4946 0.7469; 0.2656 0.4924 0.2458; 0.2518 0.2636 0.9895; 0.2373 0.2604 0.4993", "O": "0.8612 0.8469 0.8693; 0.8815 0.8507 0.6219; 0.8693 0.8580 0.3749; 0.8751 0.8392 0.1256; 0.9354 0.5827 0.8164; 0.8141 0.5893 0.5701; 0.9328 0.5883 0.3180; 0.8146 0.5807 0.0634; 0.8717 0.3480 0.8770; 0.8815 0.3535 0.6249; 0.8675 0.3581 0.3793; 0.8898 0.3479 0.1276; 0.9338 0.0818 0.7922; 0.8101 0.0852 0.5606; 0.9378 0.0889 0.3155; 0.8379 0.0898 0.0657; 0.6137 0.8934 0.8749; 0.6309 0.8944 0.6244; 0.6183 0.8961 0.3736; 0.6319 0.8973 0.1245; 0.6817 0.6568 0.8202; 0.5631 0.6627 0.5650; 0.6848 0.6602 0.3187; 0.5649 0.6612 0.0715; 0.6201 0.3912 0.8740; 0.6329 0.3954 0.6243; 0.6171 0.3938 0.3730; 0.6376 0.3919 0.1238; 0.6840 0.1575 0.8207; 0.5634 0.1604 0.5678; 0.6884 0.1618 0.3137; 0.5673 0.1567 0.0688; 0.3661 0.8555 0.8777; 0.3799 0.8546 0.6272; 0.3685 0.8546 0.3780; 0.3828 0.8542 0.1263; 0.4337 0.5889 0.8146; 0.3152 0.5889 0.5662; 0.4328 0.5878 0.3134; 0.3149 0.5852 0.0641; 0.3740 0.3603 0.8704; 0.3838 0.3544 0.6225; 0.3677 0.3563 0.3716; 0.3900 0.3550 0.1202; 0.4265 0.0944 0.8237; 0.3131 0.0898 0.5740; 0.4322 0.0889 0.3188; 0.3050 0.0889 0.0706; 0.1128 0.8923 0.8797; 0.1305 0.8962 0.6284; 0.1166 0.8941 0.3787; 0.1339 0.8915 0.1309; 0.1843 0.6627 0.8193; 0.0654 0.6609 0.5712; 0.1856 0.6603 0.3207; 0.0688 0.6487 0.0749; 0.1227 0.3941 0.8740; 0.1340 0.3936 0.6247; 0.1181 0.3994 0.3747; 0.1339 0.3646 0.1226; 0.1768 0.1567 0.8324; 0.0635 0.1660 0.5597; 0.1832 0.1609 0.3168"}}, "run_times": ["one phase's search with PET-MAD, and its r²SCAN+rVV10 relaxations in our DFT code, 6 runs (95 atoms): 318 to 1,210 s each on 8 vCPUs (AMD EPYC).", "one phase's r²SCAN+rVV10 relaxations in our DFT code as a clamped film, with starts and steps from PET-MAD, 3 runs (95 atoms): 152 to 617 s each on 8 vCPUs (AMD EPYC, Intel Xeon).", "r²SCAN+rVV10 relaxations and responses to fields and strains, for 2 phases, in our DFT code (95 atoms): 1,511 s on 16 vCPUs (AMD EPYC).", "the phases relaxed again in r²SCAN, in our DFT code, with steps from PET-MAD (95 atoms): 276 s on 8 vCPUs (Intel Xeon).", "r²SCAN relaxations and responses to fields and strains, for 2 phases, in our DFT code (95 atoms): 1,777 s on 16 vCPUs (Intel Xeon).", "the phases relaxed again in PBEsol, in our DFT code, with steps from PET-MAD (95 atoms): 155 s on 8 vCPUs (Intel Xeon).", "PBEsol relaxations and responses to fields and strains, for 2 phases, in our DFT code (95 atoms): 3,117 s on 16 vCPUs (Intel Xeon).", "the phases relaxed again in LDA, in our DFT code, with steps from PET-MAD (95 atoms): 117 s on 8 vCPUs (Intel Xeon).", "LDA relaxations and responses to fields and strains, for 2 phases, in our DFT code (95 atoms): 686 s on 16 vCPUs (AMD EPYC).", "HSE06 single points in our DFT code, with a search for lower electronic states (95 atoms): 17 s on one H100."]}